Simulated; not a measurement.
{"formula": "La12Ni5Bi", "space_group": "Immm", "property": "relaxed structure and formation energy", "method": {"name": "r²SCAN", "program": "dft", "known_error": "On alloys and other crystals with few anions or none in our tests, it missed measured formation enthalpies by 0.05 eV per atom and volumes by 1.5% on average. Its competing phases and elements may have used any of our builds. Put on one zero, their energies agreed within 0.13 meV per atom in nine of ten, but about one magnetic run in fifty ended in another state."}, "notes": ["A learned potential took the relaxation's first steps, and DFT finished it. No distortion of lower symmetry was looked for, except any that an order of spins or orbitals brings, so the crystal may be unstable against one.", "The values with spin–orbit coupling rest on a further run, with no atom moved. All the others leave it out.", "The hull is built from a list of measured and predicted phases of these elements, in the same method. Most of those were relaxed by a learned potential and then loosely by DFT, which in a few left the potential's cell as it was.", "In our tests the cohesive energies of 22 transition metals missed by 0.4 eV per atom on average, and a compound carries its elements' errors in proportion.", "Without spin–orbit coupling, which lowers free atoms of Tl, Pb, Bi and Po, the cohesive energy is too high.", "The states at the Fermi level are averaged over about 0.1 eV.", "A label such as La1 counts that element's sites, in the structure's order.", "The formation energy is relative to double hcp La, ferromagnetic fcc Ni and rhombohedral Bi.", "Our list of phases has no other structure of this formula, so none was compared."], "structure": {"cell": {"a": 9.743, "b": 10.147, "c": 10.685}, "sites": [["La", "8l", 0, 0.1864, 0.1919], ["La", "8m", 0.3154, 0, 0.325], ["La", "8n", 0.3091, 0.1775, 0], ["Ni", "2a", 0, 0, 0], ["Ni", "4g", 0, 0.3682, 0], ["Ni", "4j", 0.5, 0, 0.124], ["Bi", "2c", 0.5, 0.5, 0]], "relaxed_in": "r²SCAN", "before_relaxation": {"source": "a calculated one from the Alexandria database", "space_group": "Immm", "cell": {"a": 9.746, "b": 10.126, "c": 10.699}, "sites": [["La", "8l", 0, 0.186, 0.1964], ["La", "8m", 0.3136, 0, 0.3238], ["La", "8n", 0.3058, 0.1794, 0], ["Ni", "2a", 0, 0, 0], ["Ni", "4g", 0, 0.3672, 0], ["Ni", "4j", 0.5, 0, 0.1237], ["Bi", "2c", 0.5, 0.5, 0]]}}, "values": {"formation_energy_eV_per_atom": -0.322, "energy_above_hull_meV_per_atom": 16, "cohesive_energy_eV_per_atom": 4.36, "band_gap_eV": 0.0, "states_at_fermi_level_per_eV_per_atom": 0.91, "unenhanced_sommerfeld_coefficient_mJ_per_K2_per_mol_of_atoms": 2.14, "density_g_per_cm3": 6.82, "volume_Å3_per_atom": 29.34, "magnetic_order": "none", "formation_energy_with_spin_orbit_eV_per_atom": -0.318, "band_gap_with_spin_orbit_eV": 0.0, "states_at_fermi_level_with_spin_orbit_per_eV_per_atom": 0.91, "dimensions_of_bonding": 3, "is_polar": false, "nearest_neighbours_Å": {"Ni–Ni": 2.65, "La–Ni": 2.76, "La–Bi": 3.6}, "neighbours": {"La1": "2 Ni at 2.76 and 2.79 Å (85° apart), 10 La at 3.64 to 4.10 Å and 1 Bi at 3.80 Å [1 more Ni at 3.74 Å]", "La2": "3 Ni (1 at 2.80 and 2 at 2.92 Å), 1 Bi at 3.60 Å and 10 La at 3.60 to 3.96 Å", "La3": "4 Ni (2 at 2.91, 1 at 3.51 and 1 at 3.58 Å, the nearest two 54° apart), 10 La at 3.60 to 4.03 Å and 1 Bi at 3.76 Å", "Ni1": "8 La (4 at 2.79 and 4 at 3.51 Å)", "Ni2": "1 Ni at 2.68 Å and 8 La (2 at 2.76, 4 at 2.92 and 2 at 3.58 Å)", "Ni3": "1 Ni at 2.65 Å and 6 La (2 at 2.80 and 4 at 2.91 Å)", "Bi": "12 La (4 at 3.60, 4 at 3.76 and 4 at 3.80 Å) [icosahedron]"}, "lowest_mixture_of_other_formulas": [{"formula": "La7Ni3", "space_group": "P6_3mc", "share_of_atoms": 0.694, "formation_energy_eV_per_atom": -0.2, "structure_is_from": "the Materials Project"}, {"formula": "La3NiBi", "space_group": "Pnma", "share_of_atoms": 0.278, "formation_energy_eV_per_atom": -0.689, "structure_is_by_analogy": true}, {"formula": "LaNi", "space_group": "Cmcm", "share_of_atoms": 0.028, "formation_energy_eV_per_atom": -0.264, "structure_is_from": "the Materials Project"}], "energy_above_that_mixture_meV_per_atom": 16}, "notes_on_the_results": {"notes": ["The relaxed crystal is itself among the listed phases, one from Alexandria.", "No lower state came from starting with parallel or opposed spins."]}, "run_times": {"relaxation_and_ground_state": ["The learned potential PET-OMat, first guess at the structure, which DFT may not use (18 atoms): 8 s on 4 vCPUs (Intel Xeon).", "r²SCAN single point, 2 runs (18 atoms): 40 s (72 k-points, light settings) and 91 s (3×3×3 k-mesh, spin-polarised) on 4 vCPUs (AMD EPYC).", "r²SCAN single point, 19 runs (18 atoms): from 18 s to 63 s (both of those: 72 k-points, spin-polarised, light settings) on 16 vCPUs, summing to 9.5 min.", "r²SCAN relaxation (18 atoms, 72 k-points, 5 steps): 24 s on 16 vCPUs (AMD EPYC).", "r²SCAN single point with band energies (18 atoms, 96 k-points, bands at 90 k-points): 51 s on 16 vCPUs (AMD EPYC).", "r²SCAN single point with density of states (18 atoms, 32 k-points, 256-point k-mesh for the density of states): 23 s on 16 vCPUs (AMD EPYC).", "r²SCAN+SOC single point with density of states (18 atoms, 32 k-points, 256-point k-mesh for the density of states): 94 s on 16 vCPUs (AMD EPYC).", "Together these used 3.5 vCPU-hours."]}}